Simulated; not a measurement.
{"formula": "Ti2FeNiIr2Al2", "space_group": "P-4m2", "property": "magnetic ground state among collinear orders", "method": {"name": "r²SCAN", "program": "dft", "known_error": "On metals of V to Ni other than oxides and halides in our tests, it told rightly whether a magnet has a net moment or is an antiferromagnet in 82 of 96, made strong magnets' net moments 14% too large on average, and gave moments to 13 of 22 that have no magnetic order. Its competing phases and elements may have used one too. Put on one zero, their energies agreed within 0.13 meV per atom in nine of ten, but about one magnetic run in fifty ended in another state."}, "notes": ["The moments are spins alone, and a site's is that within a sphere whose radius is about 0.4 of its atom's shortest bond.", "The values with spin–orbit coupling rest on a further run, with no atom moved and the spins started along c. All the others leave it out.", "Plain r²SCAN's moments in the antiferromagnetic metals that we tested were about right where the measured ones are large, but 1 to 2 μB too high where those are about 2 μB or less. Plain r²SCAN also gives moments, small or large, to many metals that have no magnetic order."], "caution": "Some of these results are doubtful; see the notes after them.", "values": {"magnetic_order": "antiferromagnetic", "kind_of_order_is_decided_in_this_method": true, "net_moment_μB_per_formula_unit": 0.0, "site_moments_μB": {"Fe": [1.45, -1.45]}, "with_spin_orbit": {"sizes_of_spin_moments_μB": {"Fe": 1.39}}, "without_it_on_the_same_k_points": {"sizes_of_spin_moments_μB": {"Fe": 1.37}}, "list_of_orders": [{"order": "spins opposed in all of the Fe–Fe pairs at 4.22 Å, none at 5.97 Å and none at 6.02 Å", "energy_meV_per_magnetic_atom": -31}, {"order": "the ground state's order (spins opposed in all of the Fe–Fe pairs at 4.22 Å, none at 5.97 Å and all at 6.02 Å)", "energy_meV_per_magnetic_atom": -21}, {"order": "spins opposed in all of the Fe–Fe pairs at 4.22 Å, none at 5.97 Å and half at 6.02 Å", "energy_meV_per_magnetic_atom": -18.4}, {"order": "spins opposed in half of the Fe–Fe pairs at 4.22 Å, all at 5.97 Å and none at 6.02 Å (1.0 μB on Fe)", "energy_meV_per_magnetic_atom": -0.4}, {"order": "parallel spins on Fe with Ni opposed", "energy_meV_per_magnetic_atom": 0}]}, "structure": {"cell": {"a": 4.251, "c": 5.94}, "sites": [["Ti", "2g", 0, 0.5, 0.2454], ["Fe", "1a", 0, 0, 0], ["Ni", "1c", 0.5, 0.5, 0.5], ["Ir", "1b", 0.5, 0.5, 0], ["Ir", "1d", 0, 0, 0.5], ["Al", "2g", 0, 0.5, 0.7497]], "relaxed_in": "r²SCAN", "starting_structure": "a calculated one from the Open Quantum Materials Database"}, "ground_state": {"method": "r²SCAN", "program": "dft", "energy_above_hull_meV_per_atom": 0}, "notes_on_the_results": {"notes": ["By their coarse meshes of k-points, the list's energies can be several meV off.", "Spins are opposed in all of the Fe–Fe pairs at 4.25 Å and in all at 5.94 Å. The spins form alternating (111) layers, 2.7 Å apart.", "This is the lowest state found from 12 collinear starts. The list's distances and energies, per Fe, are from rougher runs with fewer k-points, on the structure relaxed from parallel spins. With the two compared states relaxed and with the full k-points, this state lies 33 meV per Fe below parallel spins. The order that is lowest in the list ends 3.8 meV per Fe above this one. The list leaves out further states, from +5.1 up."]}}